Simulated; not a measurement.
{"formula": "HoTe3", "space_group": "Cmcm", "property": "one free layer's structure and bands, and the energy to peel it off the crystal", "method": {"name": "r²SCAN+rVV10", "program": "our DFT code", "known_error": "In our tests its exfoliation energies lay within the wide scatter of measurements for three crystals and 35% under the one measurement for a fourth, and of gapless layers only graphene has been compared, whose work function it put 0.3 eV too low."}, "notes": ["The layer's values leave out spin–orbit coupling.", "The shortest contact between the crystal's layers is Te–Te.", "The layer was relaxed with about 14 Å of vacuum between its images, keeping its symmetry, and wasn't tested for distortions or unstable vibrations. Its cell is converged to about 0.3% by its stress, with any steps made between relaxations in fixed cells.", "The space group and the ground state are the bulk crystal's, as are the sizes of the errors in the later notes, though their warnings about the method hold for the layer too.", "The remaining notes are on the crystal's structure and ground state.", "Ho is calculated as trivalent, with its 4f electrons held in the core, so their moment and levels are left out. Its PAW file is pslibrary's, regenerated with an added f projector that was set by agreement with VASP.", "The ground state's values with spin–orbit coupling are our DFT code's without it, plus the changes that VASP finds in r²SCAN, since our DFT code can't add it with our PAW files that hold 4f electrons in the core."], "structure": {"free_layer": {"layer_group_in_its_standard_setting": "pmmn", "cell": {"a": 4.25, "b": 4.359, "gamma": 90.0}, "columns": ["element", "x", "y", "height_Å"], "atoms": [["Ho", 0.75, 0.75, -2.036], ["Ho", 0.25, 0.25, 2.036], ["Te", 0.25, 0.75, -4.517], ["Te", 0.75, 0.25, -4.515], ["Te", 0.25, 0.25, -1.128], ["Te", 0.75, 0.75, 1.128], ["Te", 0.25, 0.75, 4.515], ["Te", 0.75, 0.25, 4.517]], "relaxed_in": "r²SCAN+rVV10"}, "bulk_crystal": {"cell": {"a": 4.255, "b": 25.567, "c": 4.351}, "sites": [["Ho", "4c", 0, 0.1703, 0.25], ["Te", "4c", 0, 0.2941, 0.25], ["Te", "4c", 0, 0.5731, 0.25], ["Te", "4c", 0, 0.9267, 0.25]], "relaxed_in": "r²SCAN+rVV10", "starting_structure": "a measured one from the Crystallography Open Database"}}, "values": {"exfoliation_energy_meV_per_Å2": 23.7, "exfoliation_energy_meV_per_atom": 55, "layer_band_gap_eV": 0.0, "layer_states_at_fermi_level_per_eV_per_atom": 0.19, "layer_work_function_eV": 4.94, "layer_magnetic_order_without_4f_moments": "none", "layer_thickness_between_outermost_nuclei_Å": 9.03, "layer_strain_when_freed_percent": {"least": -0.1, "greatest": 0.2}, "layer_spacing_in_the_crystal_Å": 12.78, "shortest_contact_between_layers_Å": 4.31}, "ground_state": {"method": "r²SCAN+rVV10", "program": "our DFT code", "energy_above_hull_meV_per_atom": 0, "magnetic_order_without_4f_moments": "none"}, "run_times": {"this_property": ["Our DFT code, r²SCAN+rVV10 single point, 7 runs (8 atoms): from 19 s (169 k-points, spin-polarised, cell with vacuum) to 40 s (1,014 k-points) on 16 vCPUs (AMD EPYC), summing to 3.0 min.", "Our DFT code, r²SCAN+rVV10 single point, 2 runs (8 atoms, 169 k-points, cell with vacuum): 22 to 23 s each on 4 vCPUs (AMD EPYC).", "Our DFT code, r²SCAN+rVV10 relaxation in a fixed cell, 4 runs (8 atoms, 169 k-points, cell with vacuum): from 11 s (2 steps) to 15 s (4 steps) on 16 vCPUs (AMD EPYC), summing to 55 s.", "Our DFT code, r²SCAN+rVV10 single point with band energies (8 atoms, 169 k-points, bands at 129 k-points, cell with vacuum): 19 s on 16 vCPUs (AMD EPYC).", "Together these used 71 vCPU-minutes."]}}